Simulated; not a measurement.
{"formula": "MnCo3As4", "space_group": "P2/m", "property": "Bader charges", "method": {"name": "r²SCAN, with Bader's analysis of the density", "program": "our DFT code", "known_error": "In our tests on over 100 crystals, our DFT code's and VASP's mean charges of an element differed by 0.01 e in the median, and by about 0.3 e at most, in perchlorates, where our DFT code's match a calculation with all the electrons."}, "notes": ["Sites are numbered by element in the order of the structure's list, and are given only where an element's atoms differ by 0.05 e or more.", "A Bader charge is not an oxidation state: in a salt it's usually smaller, and in an alloy it also counts how the atoms share the space.", "Our own script averages the atoms' charges, and gives any maximum of the density on a bond between two like atoms of a non-metal or metalloid to those atoms.", "Electrons between the atoms, as in an electride, count as an atom's unless the density has a maximum there.", "The remaining notes are on the crystal's structure and ground state.", "r²SCAN puts the magnetic metals Cr, Fe and Co too low in energy beside many of their compounds, so one that has been made can seem unstable, most of all where that element is among its competing phases.", "r²SCAN can give a metal moments that are too large, or that the real one lacks, and can choose the wrong order."], "caution": "The crystal's structure or ground state is in some doubt; see the notes after the results.", "structure": {"cell": {"a": 5.144, "b": 3.639, "c": 6.24, "beta": 90.21}, "sites": [["Mn", "1a", 0, 0, 0], ["Co", "1d", 0.5, 0, 0], ["Co", "1f", 0, 0.5, 0.5], ["Co", "1h", 0.5, 0.5, 0.5], ["As", "2m", 0.2652, 0, 0.6546], ["As", "2n", 0.2784, 0.5, 0.1724]], "relaxed_in": "r²SCAN", "starting_structure": "a calculated one from the Open Quantum Materials Database"}, "values": {"mean_charges_e": {"Mn": 0.88, "Co": 0.23, "As": -0.39}, "charges_of_unlike_sites_e": {"Co1": 0.16, "Co2": 0.35, "Co3": 0.16, "As1": -0.34, "As2": -0.44}, "mean_basin_volumes_Å3": {"Mn": 10.9, "Co": 10.9, "As": 18.3}}, "ground_state": {"method": "r²SCAN", "program": "our DFT code", "energy_above_hull_meV_per_atom": 62, "magnetic_order": "ferromagnetic"}, "notes_on_the_results": {"notes": ["The remaining notes are on the crystal's structure and ground state.", "The crystal's relaxation moved far from the starting structure.", "The crystal's relaxation began in space group Pm with 8 atoms in the primitive cell, and ended within 0.03 Å of the higher symmetry of space group P2/m."]}, "run_times": {"this_property": ["Our DFT code, r²SCAN single point with Bader charges (8 atoms, 720 k-points, spin-polarised): 1.8 min on 16 vCPUs (AMD EPYC)."]}}